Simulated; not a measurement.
{"formula": "Ba2CaPd3O6", "space_group": "Fmmm", "property": "point defect", "of": {"defect": "O vacancy", "site": ["O", "32p", 0.1875, 0.1171, 0.3986]}, "method": {"name": "HSE06 supercell at one k-point, with the atoms held where r²SCAN left them after a search in PBEsol, and corrected for its size, with a higher spin's energy counted from its closed shell's by a second code", "program": "VASP 6.6.1, with our DFT code for the band gap and the permittivities, our DFT code for the energy of a higher spin against its closed shell, and pydefect 0.10.1 for the correction", "known_error": "Seven anion vacancies' levels were 0.5 eV from measured ones on average. None of those checks against measurement had a state whose energy was counted from its closed shell's by a second code, as one is here."}, "notes": ["Charges from +2 to −2 were calculated, in a supercell of 96 atoms whose images lie 11.5 Å apart. There, at one mean-value k-point, away from Γ, VASP relaxed eleven defect structures with PBEsol, and then, with r²SCAN, the best at each charge that the defect held. A relaxation stops, often at its first step in the second functional, once it is predicted to gain under 4 meV more in the first or 8 meV in the second, and that gain is counted. One that runs out of steps may have up to 50 meV left. The size correction (after Kumagai and Oba) uses a static permittivity of 12 to 67 by axis. Of two sites it is on the one that is lowest at a charge of +2, by 0.15 eV in PBEsol. Its other charges were started only there, and on another site its levels may differ.", "The remaining notes are on the crystal's structure and ground state.", "In our tests on compounds of Rh, Ir, Pd, Pt or Au with oxygen or a halogen, the gap in r²SCAN was typically 30 to 50% narrower than HSE06's, which may itself be too wide."], "caution": "Some of these results are doubtful; see the notes after them.", "structure": {"cell": {"a": 8.768, "b": 11.472, "c": 15.015}, "sites": [["Ba", "8f", 0.25, 0.25, 0.25], ["Ba", "8h", 0, 0.2319, 0], ["Ca", "8i", 0, 0, 0.3291], ["Pd", "8g", 0.3257, 0, 0], ["Pd", "16n", 0.1584, 0, 0.1516], ["O", "16m", 0, 0.1175, 0.1947], ["O", "32p", 0.1875, 0.1171, 0.3986]], "relaxed_in": "r²SCAN", "starting_structure": "a measured one from the Crystallography Open Database"}, "values": {"host_band_gap_eV": 3.06, "stable_charges": [1, 0, -1, -2], "transition_levels": [{"charges": "+1/0", "above_valence_band_eV": 0.42, "below_conduction_band_eV": 2.64}, {"charges": "0/-1", "above_valence_band_eV": 2.01, "below_conduction_band_eV": 1.05}, {"charges": "-1/-2", "above_valence_band_eV": 2.35, "below_conduction_band_eV": 0.71}]}, "ground_state": {"method": "r²SCAN", "program": "our DFT code", "energy_above_hull_meV_per_atom": 0, "magnetic_order": "none"}, "notes_on_the_results": {"notes": ["VASP then ran HSE06 on five of the defect's structures and on the perfect cell, with the atoms held. Those are the states that were stable in r²SCAN or might become so, and the hybrid hasn't tested any other charge. The valence-band top is the perfect cell's highest level, moved by r²SCAN's step from its k-point to the true top, and the gap of 3.1 eV is HSE06's by our DFT code.", "As the Fermi level rises through the gap, the defect's charge goes from +1 to 0, then −1, then −2. (+1/0) lies 0.42 eV above the valence-band top and 2.64 eV below the conduction-band bottom. (0/−1) lies 2.01 eV above the valence-band top and 1.05 eV below the conduction-band bottom. (−1/−2) lies 2.35 eV above the valence-band top and 0.71 eV below the conduction-band bottom.", "At a charge of +1, with one unpaired electron and 63% of the atoms' spin on two Pd and one O, its 2 nearest Pd (at first 2.04 Å away) move about 0.05 Å inwards, and its nearest Ca (at first 2.37 Å away) moves about 0.1 Å outwards. At a charge of 0, its 2 nearest Pd (at first 2.04 Å away) move about 0.1 Å inwards, and its nearest Ca (at first 2.37 Å away) moves about 0.05 Å outwards. At a charge of −1, with one unpaired electron and 75% of the atoms' spin on two Pd, its 2 nearest Pd (at first 2.04 Å away) move about 0.15 Å inwards, and its nearest Ca (at first 2.37 Å away) moves about 0.05 Å outwards. At a charge of −2, with two unpaired electrons and 68% of the atoms' spin on three Pd, its 2 nearest Pd (at first 2.04 Å away) move about 0.15 Å inwards, and its nearest Ca (at first 2.37 Å away) moves about 0.05 Å outwards.", "Where a closed shell's last filled and first empty orbitals lay close in energy and were at least partly localised, our DFT code relaxed it in r²SCAN both without spin and as a triplet. For the charge of −2, where they lay 0.19 eV apart, the triplet was then relaxed in VASP too, and there it lies 0.33 eV lower than the closed shell, and so takes its place. Our DFT code then ran HSE06 on both spins, each held at its own structure in r²SCAN. The higher spin's energy is VASP's for the closed shell plus our DFT code's difference, and its atoms' spins are our DFT code's, by Hirshfeld's partition. In HSE06 the triplet at −2 is 0.42 eV lower than the closed shell, and takes its place. At the closed shell's structure instead, the triplet lies 0.65 eV higher than the closed shell. No state with opposed spins and no net moment was sought.", "At a charge of +1, HSE06 leaves a force of 1.1 eV/Å, net of any in the perfect cell, on an atom, so that state might gain up to some tenths of an eV by relaxing.", "This method has missed carriers that trap themselves on low-spin Co in its oxides, so it may miss one on Pd here, and a level near a band edge may in truth be deeper. Not every starting structure settled in the search for a distortion that traps an electron at a charge of +2, so a lower state at a charge of +1 may have been missed.", "Each charge's spin was chosen at a k-point that splits degenerate levels, and in PBEsol unless another came close there or a triplet was run as above, so a higher one may be the true one.", "In the study in r²SCAN, the last hole at a charge of +1 is bound hardly more deeply, if at all, than one that traps itself in the perfect crystal, which gains perhaps 0.30 eV with its self-interaction avoided. So it may belong or pass to the host, and that charge may not be stable. In the study in r²SCAN, the last electron at a charge of −1 and −2 is bound hardly more deeply, if at all, than one that traps itself in the perfect crystal, which gains 0.82 eV with its self-interaction avoided. So it may belong or pass to the host, and those charges may not be stable. In such a compound of Pd, HSE06's gap may be too wide as well as too narrow, and the levels' depths err with it."]}, "run_times": {"this_property": ["Our DFT code, r²SCAN single point (24 atoms, 32 k-points): 20 s on 4 vCPUs (Intel Xeon).", "Our DFT code, HSE06 single point with band energies (24 atoms, 32 k-points, bands at 5 k-points): 2.7 min on 16 vCPUs (AMD EPYC).", "Our DFT code, r²SCAN single point with band energies (24 atoms, 63 k-points, bands at 4 k-points): 27 s on 4 vCPUs (Intel Xeon).", "Our DFT code, r²SCAN DFPT Γ-point phonons, permittivity and Born charges with their ground state (24 atoms, 45 k-points, further k-points of its own for the field's response): 1.9 min on 16 vCPUs (AMD EPYC).", "Our DFT code, r²SCAN DFPT Γ-point phonons with their ground state (24 atoms, 189 k-points): 3.7 min on 16 vCPUs (AMD EPYC).", "pydefect, finite-size charge corrections, 21 runs: 2 to 5 s each on 4 vCPUs, summing to 62 s.", "Our DFT code, r²SCAN relaxation of a supercell's atoms, to compare its spins, 2 runs (95 atoms, 1 k-point): 3.2 min (3 steps) and 20 min (spin-polarised, 9 steps) on 4 vCPUs (Intel Xeon).", "Our DFT code, HSE06 single point of a supercell, to compare its spins, 3 runs (95 atoms, 1 k-point): from 12 min to 85 min (spin-polarised) on 4 vCPUs (Intel Xeon), summing to 2.2 h.", "Its runs, timed or not, include those on the perfect crystal, and the semilocal search for the defect's structures."]}}